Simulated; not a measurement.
{"formula": "Ba3Sr3Ga4", "space_group": "Amm2", "property": "electric field gradients and quadrupole couplings", "method": {"name": "r²SCAN", "program": "dft", "known_error": "In our tests on 74 crystals, none a known magnet or with a U, 83 quadrupole couplings lay typically 10% from the measured ones, but small ones can be far off, and in four salts with nearly degenerate d orbitals Fe's Mössbauer splittings were mostly 1.6 to 3 times too large."}, "notes": ["The gradients are for atoms at rest. Vzz is the tensor's principal value of largest size. A coupling is the size of eQVzz/h, for the isotope's tabulated quadrupole moment Q (Stone, IAEA, INDC(NDS)-0833, 2021). A site's number counts its element's sites in the structure's order."], "caution": "Some of these results are doubtful; see the notes after them.", "values": {"sites": {"Ba1": {"Vzz_1e21_V_per_m2": 15.2, "asymmetry": 0.04, "isotope": "137Ba", "quadrupole_coupling_size_MHz": 86.6, "highest_NQR_line_MHz": 43.3}, "Ba2": {"Vzz_1e21_V_per_m2": 9.18, "asymmetry": 0.34, "isotope": "137Ba", "quadrupole_coupling_size_MHz": 52.4, "highest_NQR_line_MHz": 26.7}, "Sr1": {"Vzz_1e21_V_per_m2": 4.79, "asymmetry": 0.16, "isotope": "87Sr", "quadrupole_coupling_size_MHz": 35.3, "highest_NQR_line_MHz": 5.87}, "Sr2": {"Vzz_1e21_V_per_m2": 5.19, "asymmetry": 0.03, "isotope": "87Sr", "quadrupole_coupling_size_MHz": 38.3, "highest_NQR_line_MHz": 6.37}, "Ga1": {"Vzz_1e21_V_per_m2": -6.92, "asymmetry": 0.78, "Vzz_axis": "along c (towards a neighbouring Ga)", "isotope": "69Ga", "quadrupole_coupling_size_MHz": 28.6, "highest_NQR_line_MHz": 15.7}, "Ga2": {"Vzz_1e21_V_per_m2": -7.31, "asymmetry": 0.57, "Vzz_axis": "along c (towards a neighbouring Ga)", "isotope": "69Ga", "quadrupole_coupling_size_MHz": 30.2, "highest_NQR_line_MHz": 15.9}, "Ga3": {"Vzz_1e21_V_per_m2": -6.05, "asymmetry": 0.61, "Vzz_axis": "along b (towards a neighbouring Ga)", "isotope": "69Ga", "quadrupole_coupling_size_MHz": 25.0, "highest_NQR_line_MHz": 13.3}}}, "structure": {"cell": {"a": 5.08, "b": 11.961, "c": 12.195}, "sites": [["Ba", "2a", 0, 0, 0], ["Ba", "4e", 0.5, 0.2483, 0.0854], ["Sr", "2a", 0, 0, 0.6602], ["Sr", "4d", 0, 0.1676, 0.3349], ["Ga", "2b", 0.5, 0, 0.2362], ["Ga", "2b", 0.5, 0, 0.4403], ["Ga", "4e", 0.5, 0.1039, 0.8294]], "relaxed_in": "r²SCAN", "starting_structure": "a calculated one from the Alexandria database"}, "ground_state": {"method": "r²SCAN", "program": "dft", "energy_above_hull_meV_per_atom": 63, "magnetic_order": "ferrimagnetic"}, "notes_on_the_results": {"notes": ["The run for the nuclei lost most of the crystal's weak moments, so its values aren't those of the magnetic state.", "At Ba1, Ba2, Sr1 and Sr2, a coarser mesh of k-points may change the gradient by up to a quarter, or by 0.04 × 10²¹ V/m² where it is small.", "The remaining notes are on the crystal's structure and ground state.", "DFT often gives a metal weak moments that the real one lacks, so this one's may not be real."]}, "run_times": {"this_property": ["r²SCAN single point with electric field gradients, 2 runs (10 atoms, spin-polarised): 3.7 min (512 k-points) and 8.0 min (1,100 k-points) on 16 vCPUs (AMD EPYC).", "r²SCAN single point, 2 runs (10 atoms, 252 k-points, spin-polarised): 1.8 to 2.2 min each on 16 vCPUs (AMD EPYC).", "Together these used 4.2 vCPU-hours."]}}